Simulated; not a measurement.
{"step": "Co(Me-amd)* → Co* + Me-amd*", "abbreviations": {"Me-amd": "N,N'-dimethylacetamidinate, C4H9N2"}, "face": "Co(0001)", "about": "Part of a network of reactions for the thermal atomic layer deposition of Co on itself. The slab was cut from the crystal at rev-vdW-DF2's lattice (a = 2.478, c = 4.003 Å), and is 6.0 Å thick, with its lowest 50% of atoms held. It's a magnet in rev-vdW-DF2, with up to 1.7 μB on an atom, and the learned potentials that proposed its structures take no spin. In rev-vdW-DF2's tests of this slab with Cl, CO and an adatom, a finer k-mesh than the energies' moved an energy of adsorption by up to 0.02 eV (1.2%), a wider cell (where the site was the same) by 0.01 eV (0.7%), and more held layers by 0.02 eV (0.9%), where the percentages are of those energies' mean size. r²SCAN+rVV10 makes the clean slab a stronger magnet than rev-vdW-DF2 does (1.80 μB an atom against 1.67), and can stand apart on it: counted from CH₄ and H₂, it puts a C atom 0.67 eV higher, against at most 0.13 on the pure metals without spin.", "method": "Plane-wave PAW DFT in our DFT code. rev-vdW-DF2 made the structures and vibrations, from starts that learned potentials proposed, and r²SCAN+rVV10, optB88-vdW and RPBE are single points on those structures. optB88-vdW is close kin to rev-vdW-DF2, so their agreement shows little, and RPBE has no dispersion, so it binds large fragments too weakly. A star marks what is adsorbed. Each fragment is alone in its cell on a clean face, where a film that grows is crowded and rough. Energies are electronic, with no zero-point energy unless they say so. The slab is Co64, with its lowest 32 atoms held, in a cell of 0.85 nm² by 25 Å, with a dipole correction. Its k-mesh is 2×2 shifted for structures and 3×3 shifted for energies, which are extrapolated from a Gaussian smearing of 0.2 eV. Each energy had a search for lower electronic states. rev-vdW-DF2's also tested for a magnet, and the other methods have spin only where it found one. Wavenumbers are with the slab held still, so by the reduced mass the stretch of a bond to one of its atoms is too low, by up to about half where that atom is much the lighter. Reactants and products are each at their lowest found, and apart, from runs that aren't among those timed here. Atoms count as bonded within 1.22 times the sum of their covalent radii plus 0.1 Å, and hollows of different stacking aren't told apart.", "search": "The learned potential PET-MAD began 32 scans, and refined the lowest, which it also tried at 24 other places. Another learned potential climbed from 32 copies of the lowest tops. DFT tried 4 of the lowest paths, and a lower one may exist. Moves between sites and conformers are taken to be faster than the step. One calculator jumped between all these structures, which is the likely cause of any warning on its trajectory's energy.", "known_errors": ["Against 15 barriers of small molecules on Ru, Rh, Ir and NiAl, derived from measurements (three are those of functionals that match molecular beams, one of them RPBE), the mean absolute error was 0.41 eV (46% of the mean size) in rev-vdW-DF2, 0.50 (55%) in r²SCAN+rVV10, 0.35 (39%) in optB88-vdW and 0.16 (18%) in RPBE. On average rev-vdW-DF2 put the 7 from the gas 0.56 eV (77%) too low, the 5 splittings on the surface 0.29 eV (31%) too low and the 3 recombinations 0.28 eV (22%) too high. In rev-vdW-DF2, 29 differences between them of over 0.2 eV (0.87 on average) were 58% off, and 86% had the right sign. So rev-vdW-DF2 missed our pass mark (0.2 eV and 25%, with differences under 50% off and 85% right in sign). RPBE met it. Trends between faces are barely tested. No measured case had a halogen, a precursor or a large ligand, or was on Mo or a silicide.", "In all 26 whole reactions that were checked against tabulated enthalpies (of metal halides, carbonyls and RuO₄), all four methods put the way from the gaseous precursor to the film too far uphill, by a mean 1.6 to 1.9 eV a molecule (47% to 57% of the mean size). Their spread doesn't show this error, and how it's shared among the steps is unknown.", "A random 162 steps were searched again on PET-MAD alone, about three times as hard and from another seed. In rev-vdW-DF2 its top was over 0.1 eV lower (about 14% of a typical barrier) in 24, and that much higher in 11. Only 10 of the lower ones were converged saddles that lead to the products, and those were at most 0.5 eV lower.", "As a test of the program alone, VASP made r²SCAN+rVV10 single points on the same structures for 1099 steps of smaller fragments without spin. Its barriers differed from our DFT code's by a mean 0.004 eV (0.6% of their mean size), and by at most 0.03."], "outcome": "The top is a saddle that was converged on DFT's forces, with a negative curvature along its mode. DFT relaxations from its two sides gave the structures before and after it. Those could stop at 0.05 eV/Å, so either may be a shelf and no true minimum.", "top_above_the_reactants_eV": {"rev-vdW-DF2": 0.22, "r²SCAN+rVV10": 0.31, "optB88-vdW": 0.2, "RPBE": 0.17, "range": "0.14 eV, 62% of their mean size (0.11 eV without RPBE)"}, "reaction_energy_eV": {"rev-vdW-DF2": 0.01, "r²SCAN+rVV10": -0.04, "optB88-vdW": 0.03, "RPBE": 0.01, "range": "0.07 eV, of values near zero (0.07 eV without RPBE)", "signs": "too near zero to tell"}, "rates": {"about": "By transition-state theory, at kT/h over the highest in free energy of the top and the two sides, with no tunnelling, diffusion or count of equivalent paths. Where two fragments meet, a constant is per site, and is to be multiplied by both coverages. The adsorbate's atoms vibrate harmonically on a rigid slab, with imaginary modes and those under 50 cm⁻¹ raised to that, which understates the entropy of what is loosely bound.", "°C": [200, 300, 400], "forward": {"rev-vdW-DF2_zero_point_change_to_the_top_eV": -0.02, "rev-vdW-DF2_prefactor_over_the_top_at_300_°C_per_s": "7.2e+12", "log10_rate_constant_per_s": {"rev-vdW-DF2": [10.8, 11.1, 11.4], "r²SCAN+rVV10": [9.8, 10.4, 10.8], "optB88-vdW": [11.0, 11.3, 11.6], "RPBE": [11.2, 11.5, 11.7], "range": [1.4, 1.1, 0.9], "range_without_RPBE": [1.2, 0.9, 0.8]}}, "backward": {"rev-vdW-DF2_zero_point_change_to_the_top_eV": 0.0, "rev-vdW-DF2_prefactor_over_the_top_at_300_°C_per_s": "2.4e+12", "log10_rate_constant_per_s": {"rev-vdW-DF2": [10.2, 10.6, 10.9], "r²SCAN+rVV10": [8.7, 9.3, 9.8], "optB88-vdW": [10.7, 11.0, 11.2], "RPBE": [10.7, 11.0, 11.2], "range": [2.0, 1.7, 1.4], "range_without_RPBE": [2.0, 1.7, 1.4]}}}, "in_rev-vdW-DF2": {"apart": {"Co(Me-amd)*": "Co to 3 Co; N to 1 Co (×2)", "Co*": "Co to 3 Co", "Me-amd*": "N to 2 Co; N to 1 Co"}, "along_the_path": {"before": {"eV_against_the_top_on_the_structures_mesh": -0.17, "parting_Co1–N12_Å": 2.03, "bonded": "Co to 4 Co; N to 1 Co (×2)"}, "top": {"eV_against_the_top_on_the_structures_mesh": 0.0, "parting_Co1–N12_Å": 2.85, "bonded": "Co to 3 Co; N to 1 Co (×2)"}, "after": {"eV_against_the_top_on_the_structures_mesh": 0.0, "parting_Co1–N12_Å": 3.11, "bonded": "Co to 3 Co; N to 1 Co (×2)"}}, "at_the_top": {"bonds_to_the_slab_Å": {"Co1–Co(s)": [2.23, 2.23, 2.26], "N6–Co(s)": [1.95], "N12–Co(s)": [1.97]}, "own_bonds_Å": {"C2–N6": 1.46, "N6–C7": 1.33, "C7–C8": 1.51, "C7–N12": 1.35, "N12–C13": 1.47}, "bader_charge_e": -0.4, "bader_charges_e": {"Co1": 0.08, "C2": 0.32, "N6": -1.1, "C7": 0.99, "C8": 0.01, "N12": -1.1, "C13": 0.32}, "work_function_eV": {"clean": 5.21, "with_it": 3.58}, "d_band_centre_of_the_bonded_atoms_when_clean_eV": -1.39, "moment_of_the_cell_μB": {"clean": 106.89, "with_it": 108.51}, "largest_move_of_a_slab_atom_Å": 0.18, "wavenumbers_cm-1": "41 68 85 90 99 112 124 181 198 224 232 238 245 283 363 437 522 546 608 804 950 1000 1018 1065 1076 1092 1120 1128 1345 1353 1368 1397 1406 1420 1423 1425 1434 1460 1467 2874 2877 2923 2937 2943 2950 2953 3020 3061", "structure_Å": "Co1 0.00 0.00 1.66; C2 4.34 -1.74 2.85; H3 3.78 -2.01 3.75; H4 5.38 -1.49 3.13; H5 4.39 -2.65 2.22; N6 3.69 -0.67 2.09; C7 3.23 0.38 2.77; C8 3.53 0.54 4.24; H9 2.69 0.21 4.87; H10 4.42 -0.03 4.53; H11 3.72 1.60 4.48; N12 2.49 1.31 2.14; C13 2.03 2.47 2.92; H14 1.25 2.99 2.34; H15 2.84 3.19 3.10; H16 1.58 2.17 3.88; Co(s) -1.37 -0.79 0.05; Co(s) 1.19 -0.83 -0.03; Co(s) -0.12 1.45 -0.02; Co(s) 3.64 -0.79 0.15; Co(s) 2.37 1.40 0.18"}}, "doubts": ["Some of these results are doubtful; see the notes after them."], "notes_on_the_results": {"doubts": ["On a rigid slab the saddle has no imaginary mode, so its lowest one is left out of the rates."]}, "run_times": ["a search for a fragment's poses with the learned potential PET-MAD (80 atoms): 812 s on 16 vCPUs (Intel Xeon).", "a search for a step's saddles with the learned potential PET-MAD (80 atoms): 1,147 s on 16 vCPUs (AMD EPYC).", "rev-vdW-DF2 search for a saddle and its ends in our DFT code, with the learned potential PET-MAD choosing the steps, 2 runs (80 atoms): 823 to 1,317 s each on 16 vCPUs (AMD EPYC).", "rev-vdW-DF2 relaxation of a slab in our DFT code (64 atoms): 82 s on 16 vCPUs (Intel Xeon).", "rev-vdW-DF2 single point on a slab in our DFT code, with a search for lower electronic states, 3 runs (64 to 80 atoms): 125 to 431 s each on 16 vCPUs (AMD EPYC, Intel Xeon).", "r²SCAN+rVV10 single point on a slab in our DFT code, with a search for lower electronic states, 2 runs (64 to 80 atoms): 301 to 717 s each on 16 vCPUs (AMD EPYC).", "optB88-vdW single point on a slab in our DFT code, with a search for lower electronic states, 2 runs (64 to 80 atoms): 136 to 323 s each on 16 vCPUs (AMD EPYC).", "RPBE single point on a slab in our DFT code, with a search for lower electronic states, 2 runs (64 to 80 atoms): 103 to 281 s each on 16 vCPUs (AMD EPYC, Intel Xeon).", "searches for saddles and their ends with a learned potential, and not DFT (80 atoms): 25 s on one shared H100.", "rev-vdW-DF2 force constants of an adsorbate by finite differences in our DFT code, 3 runs (80 atoms): 987 to 1,596 s each on 16 vCPUs (AMD EPYC, Intel Xeon)."]}